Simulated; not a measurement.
{"formula": "AgAlS2", "space_group": "I-42d", "property": "point defect", "of": {"defect": "Al on S's site"}, "method": {"name": "DD-RSH-CAM supercell at one k-point, with the atoms held where r²SCAN left them after a search in PBEsol, and corrected for its size", "program": "VASP 6.6.1, with our DFT code for the band gap and the permittivities, and pydefect 0.10.1 for the correction", "known_error": "This sort of defect wasn't checked systematically, but donors' levels deeper than 0.1 eV were 0.4 eV from measured ones on average, and anion vacancies' 0.2 eV."}, "notes": ["Charges from +3 to −3 were calculated, in a supercell of 48 atoms whose images lie 10.4 Å apart. There, at one mean-value k-point, away from Γ, VASP relaxed 21 defect structures with PBEsol, and then, with r²SCAN, the best at each charge that the defect held. A relaxation stops, often at its first step in the second functional, once it is predicted to gain under 4 meV more in the first or 8 meV in the second, and that gain is counted. One that runs out of steps may have up to 50 meV left. The size correction (after Kumagai and Oba) uses a static permittivity of 7.5 to 7.7 by axis.", "The remaining notes are on the crystal's structure and ground state.", "r²SCAN puts Cu's and Ag's filled d levels too high, so such a compound's gap is typically 0.6 to 1.1 eV too narrow, and can close."], "caution": "Some of these results are doubtful; see the notes after them.", "structure": {"cell": {"a": 5.732, "c": 10.34}, "sites": [["Ag", "4a", 0, 0, 0], ["Al", "4b", 0, 0, 0.5], ["S", "8d", 0.2953, 0.25, 0.125]], "relaxed_in": "r²SCAN", "starting_structure": "a measured one from the Crystallography Open Database"}, "values": {"host_band_gap_eV": 3.85, "stable_charges": [3, 1, 0, -1], "further_charges_may_be_stable": true, "transition_levels": [{"charges": "+3/+1", "above_valence_band_eV": 1.37, "below_conduction_band_eV": 2.48}, {"charges": "+1/0", "above_valence_band_eV": 2.17, "below_conduction_band_eV": 1.68}, {"charges": "0/-1", "above_valence_band_eV": 2.57, "below_conduction_band_eV": 1.28}]}, "ground_state": {"method": "r²SCAN", "program": "our DFT code", "energy_above_hull_meV_per_atom": 0, "magnetic_order": "none"}, "notes_on_the_results": {"notes": ["VASP then ran DD-RSH-CAM on six of the defect's structures and on the perfect cell, with the atoms held. Those are the states that were stable in r²SCAN or might become so, and the hybrid hasn't tested any other charge. The valence-band top is the perfect cell's highest level, moved by r²SCAN's step from its k-point to the true top, and the gap of 3.8 eV is DD-RSH-CAM's by our DFT code. DD-RSH-CAM's share of exact exchange falls from 100% at short range to 19% at long range, which is the inverse of the crystal's electronic permittivity, and is half way between at 0.4 Å.", "As the Fermi level rises through the gap, the defect's charge goes from +3 to +1, then 0, then −1. (+3/+1) lies 1.37 eV above the valence-band top and 2.48 eV below the conduction-band bottom. It takes more than one electron at once (negative U), and there the charge +2 lies 0.12 eV higher. (+1/0) lies 2.17 eV above the valence-band top and 1.68 eV below the conduction-band bottom. (0/−1) lies 2.57 eV above the valence-band top and 1.28 eV below the conduction-band bottom.", "Counting from the valence-band top, the study from r²SCAN's energies, in HSE06's gap of 3.2 eV, has (+3/+2) at 0.80 eV; (+2/+1) at 0.83 eV; (+1/0) at 1.79 eV; (0/−1) at 2.29 eV. That puts (+3/+2) 2.35 eV, (+2/+1) 2.33 eV, (+1/0) 1.36 eV and (0/−1) 0.86 eV below HSE06's conduction-band bottom.", "At a charge of −1, it has 2 Al at 2.45 Å and 2 Ag at 2.47 to 2.50 Å, where S had 2 Al at 2.26 Å and 2 Ag at 2.57 Å, and one Ag atom has moved 0.8 Å off its site. At a charge of 0, with one unpaired electron and 57% of the atoms' spin on one Ag and one Al, it has 2 Ag at 2.45 to 2.52 Å, 2 Al at 2.50 to 2.96 Å and 1 S at 2.95 Å, where S had 2 Al at 2.26 Å and 2 Ag at 2.57 Å, and lies 0.8 Å off the site, and one Ag atom has moved 1.2 Å off its site. At a charge of +1, it has 2 Ag at 2.41 to 2.67 Å, 1 Al at 2.56 Å and 1 S at 2.63 Å, where S had 2 Al at 2.26 Å and 2 Ag at 2.57 Å, and lies 1.0 Å off the site, and one Ag atom has moved 1.3 Å off its site. At a charge of +3, it has 2 S at 2.37 to 2.55 Å, 1 Al at 2.65 Å and 2 Ag at 2.68 to 2.75 Å, where S had 2 Al at 2.26 Å and 2 Ag at 2.57 Å, and lies 1.7 Å off the site, and one Al atom has moved 1.0 Å away from the defect's site.", "No charge more positive than +3 was calculated, though it may reach one, so a level may be missing. Only the nearest neighbours are listed, so longer bonds may be left out."]}, "run_times": {"this_property": ["Our DFT code, r²SCAN DFPT permittivity and Born charges with their ground state (8 atoms, 5×5×5 k-mesh, 5×5×5 k-mesh for the density and further k-points of its own for the field's response): 23 s on 16 vCPUs (Intel Xeon).", "Our DFT code, RPA@r²SCAN dielectric matrix at one q-point with its ground state (8 atoms, 4 k-points, 709 empty bands, 150 eV screening cutoff): 8 s on 16 vCPUs (AMD EPYC).", "Our DFT code, DD-RSH-CAM single point (8 atoms, 75 k-points): 18 s on 16 vCPUs (AMD EPYC).", "Our DFT code, DD-RSH-CAM's screened stand-in single point with band energies (8 atoms, 75 k-points, bands at 2 k-points): 32 s on 16 vCPUs (AMD EPYC).", "Our DFT code, r²SCAN single point (8 atoms, 75 k-points): 3 s on 4 vCPUs (AMD EPYC).", "Our DFT code, HSE06 single point with band energies (8 atoms, 75 k-points, bands at 2 k-points): 19 s on 16 vCPUs (AMD EPYC).", "Our DFT code, r²SCAN single point with band energies (8 atoms, 5×5×5 k-mesh, bands at 4 k-points): 4 s on 4 vCPUs (AMD EPYC).", "Our DFT code, r²SCAN DFPT Γ-point phonons, permittivity and Born charges with their ground state (8 atoms, 5×5×5 k-mesh, 5×5×5 k-mesh for the density and further k-points of its own for the field's response): 40 s on 16 vCPUs (Intel Xeon).", "pydefect, finite-size charge corrections, 29 runs: 1 to 3 s each on 4 vCPUs, summing to 59 s.", "Its runs, timed or not, include those on the perfect crystal, and the semilocal search for the defect's structures."]}}